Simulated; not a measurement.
{"formula": "Ba3Mg3Zn8", "space_group": "Immm", "property": "Bader charges", "method": {"name": "r²SCAN, with Bader's analysis of the density", "program": "our DFT code", "known_error": "In our tests on over 100 crystals, our DFT code's and VASP's mean charges of an element differed by 0.01 e in the median, and by about 0.3 e at most, in perchlorates, where our DFT code's match a calculation with all the electrons."}, "notes": ["Sites are numbered by element in the order of the structure's list, and are given only where an element's atoms differ by 0.05 e or more.", "A Bader charge is not an oxidation state: in a salt it's usually smaller, and in an alloy it also counts how the atoms share the space.", "Our own script averages the atoms' charges, and gives any maximum of the density on a bond between two like atoms of a non-metal or metalloid to those atoms.", "Electrons between the atoms, as in an electride, count as an atom's unless the density has a maximum there."], "caution": "The crystal's structure or ground state is in some doubt; see the notes after the results.", "values": {"mean_charges_e": {"Ba": 1.11, "Mg": 0.88, "Zn": -0.75}, "charges_of_unlike_sites_e": {"Ba1": 1.17, "Ba2": 1.08, "Mg1": 0.83, "Mg2": 0.91, "Zn1": -0.83, "Zn2": -0.66}, "mean_basin_volumes_Å3": {"Ba": 27.3, "Mg": 14.1, "Zn": 26.1}}, "structure": {"cell": {"a": 4.803, "b": 9.537, "c": 14.539}, "sites": [["Ba", "2a", 0, 0, 0], ["Ba", "4i", 0, 0, 0.2965], ["Mg", "2d", 0.5, 0, 0.5], ["Mg", "4h", 0, 0.1975, 0.5], ["Zn", "8l", 0, 0.2776, 0.1421], ["Zn", "8l", 0, 0.3558, 0.3331]], "relaxed_in": "r²SCAN", "starting_structure": "a calculated one from the Alexandria database"}, "ground_state": {"method": "r²SCAN", "program": "our DFT code", "energy_above_hull_meV_per_atom": 53, "magnetic_order": "none"}, "notes_on_the_results": {"notes": ["The remaining notes are on the crystal's structure and ground state.", "Started from a learned potential's guess instead, DFT relaxes the crystal into another form, with space group Immm and 24.64 Å³ per atom, which is 5 meV per atom lower."]}, "run_times": {"this_property": ["Our DFT code, r²SCAN single point with Bader charges (14 atoms, 300 k-points): 16 s on 16 vCPUs (AMD EPYC)."]}}